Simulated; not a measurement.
{"formula": "Ca2FeVO6", "space_group": "P2_1/c", "property": "effective masses", "method": {"name": "r²SCAN+U without spin–orbit coupling or phonons, as the bare bands' conductivity masses, averaged over each edge's carriers at 300 K", "program": "The DFT code and BoltzTraP2 26.3.1"}, "notes": ["A carrier's mass is the harmonic mean over directions.", "The distance to the next band is the least at one k-point, among the states within 0.1 eV of the edge.", "The moments are held in their order, which a real crystal may have lost at 300 K. Another order, even of nearly the same energy, can halve or double a heavy mass.", "These masses can depend strongly on the U, and with the same U two codes differed by a quarter in one of our tests. Real carriers in such a crystal may hop as small polarons, which are left out.", "The remaining notes are on the crystal's structure and ground state.", "In our tests on oxides, the gap in r²SCAN with a U missed measured ones by 0.5 eV on average, and was about as often too wide as too narrow.", "r²SCAN+U can choose the wrong magnetic order, or give one to a crystal that really has none."], "caution": "Some of these results are doubtful; see the notes after them.", "values": {"electron_mass_mₑ": 2.4, "electron_masses_by_direction_mₑ": {"along b": 1.6, "at 16° from the normal to the bc plane": 2.3, "at 16° from c": 5.3}, "electron_density_of_states_mass_mₑ": 3.3, "effective_density_of_conduction_states_at_300_K_per_cm3": 1.5e+20, "distance_to_the_next_conduction_band_of_its_spin_eV": 0.0, "hole_mass_mₑ": 3.4, "hole_masses_by_direction_mₑ": {"at 2° from the normal to the ab plane": 2.5, "along b": 3.7, "at 2° from a": 4.8}, "hole_density_of_states_mass_mₑ": 2.8, "effective_density_of_valence_states_at_300_K_per_cm3": 1.2e+20, "distance_to_the_next_valence_band_of_its_spin_eV": 0.0}, "structure": {"cell": {"a": 5.318, "b": 5.414, "c": 9.246, "beta": 125.19}, "sites": [["Ca", "4e", 0.2402, 0.0449, 0.7495], ["Fe", "2a", 0, 0, 0], ["V", "2d", 0.5, 0, 0.5], ["O", "4e", 0.1788, 0.201, 0.4611], ["O", "4e", 0.2599, 0.7178, 0.4592], ["O", "4e", 0.3346, 0.0181, 0.2586]], "relaxed_in": "r²SCAN+U (U = 2.5 eV on Fe and 1 eV on V)", "starting_structure": "a guess, made by putting other elements into a known structure and scaling its cell"}, "ground_state": {"method": "r²SCAN+U", "program": "dft", "energy_above_hull_meV_per_atom": 55, "magnetic_order": "antiferromagnetic"}, "notes_on_the_results": {"notes": ["The magnetic cell is twice as large as the crystal's primitive cell. That folds the bands, so the next band can be the same one, brought from another wavevector."], "on_the_method": {"known_error": "We have no test on magnets or on bands as narrow as its holes', whose masses depend strongly on the functional and the U, and whose real carriers often hop as small polarons."}}, "run_times": {"this_property": ["r²SCAN+U single point with band energies, 8 runs (40 atoms, 96 k-points, spin-polarised): from 45 s (bands at 39 k-points) to 3.4 min (bands at 265 k-points) on 16 vCPUs (AMD EPYC), summing to 18 min.", "BoltzTraP2, band interpolation and Boltzmann transport (40 atoms, 24 bands, 571 irreducible k-points): 24 s on 4 vCPUs (Intel Xeon).", "Together these used 4.8 vCPU-hours."]}}